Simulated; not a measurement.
{"formula": "InSb", "space_group": "F-43m", "property": "the optical frequencies, with the atoms that move in each", "method": {"name": "lattice dynamics at Γ, starting from the crystal as relaxed in vdW-DF3-opt2", "program": "VASP 6.6.1", "run_in": "vdW-DF3-opt2", "as_run": ["VASP calculated the vibrations at Γ from displacements in vdW-DF3-opt2, for the relaxed crystal."], "in_general": "The harmonic frequencies at the zone centre of the primitive cell are calculated in the ground state's own method and magnetic order, for a metal or an insulator. They leave out the longitudinal shift, anharmonicity and the rest of the zone, so they can't show that a crystal is stable. Against 15 or more crystals' measurements, r²SCAN's and HSE06's highest frequency was typically 2 or 3% off, more if soft. Our DFT code gives the force constants, or VASP the forces on displaced atoms, from which our own scripts take them. The scripts impose the crystal's symmetry and the acoustic sum rule, and find the modes."}, "notes": ["VASP calculated the vibrations at Γ from displacements in vdW-DF3-opt2, for the relaxed crystal."], "structure": {"cell": {"a": 6.573}, "sites": [["In", "4a", 0, 0, 0], ["Sb", "4c", 0.25, 0.25, 0.25]], "relaxed_in": "vdW-DF3-opt2", "starting_structure": "a measured one from the Crystallography Open Database"}, "values": {"lowest_optical_vibration_at_Γ_in_cm⁻¹": 169, "highest_vibration_at_Γ_without_the_longitudinal_shift_in_cm⁻¹": 169}, "notes_on_the_results": {"notes": ["Optical vibrations at Γ in cm⁻¹: 169 (×3). Its kinetic energy is 51% In and 49% Sb.", "Each element's frequency in cm⁻¹, if one of its atoms moved in every primitive cell, all in step, with the other atoms held, as a root mean square over sites and directions: In 121 and Sb 118. The root mean square of all the frequencies at Γ, with the three acoustic ones as zero, is 120 cm⁻¹."]}, "run_times": {"this_calculation": ["VASP, vdW-DF3-opt2 forces in one displaced cell for Γ phonons, 2 runs (2 atoms, 14×14×14 k-mesh): 1.9 min each on 16 vCPUs (AMD EPYC)."]}}